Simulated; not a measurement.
{"formula": "Ba4GeSb4", "space_group": "P4_2/nmc", "property": "Bader charges", "method": {"name": "r²SCAN+rVV10, with Bader's analysis of the density", "program": "our DFT code", "known_error": "In our tests on over 100 crystals, our DFT code's and VASP's mean charges of an element differed by 0.01 e in the median, and by about 0.3 e at most, in perchlorates, where our DFT code's match a calculation with all the electrons."}, "notes": ["A Bader charge is not an oxidation state: in a salt it's usually smaller, and in an alloy it also counts how the atoms share the space.", "Our own script averages the atoms' charges, and gives any maximum of the density on a bond between two like atoms of a non-metal or metalloid to those atoms.", "The values leave out spin–orbit coupling."], "caution": "The crystal's structure or ground state is in some doubt; see the notes after the results.", "values": {"mean_charges_e": {"Ba": 1.31, "Ge": -0.19, "Sb": -1.27}, "mean_basin_volumes_Å3": {"Ba": 31.0, "Ge": 21.4, "Sb": 52.4}}, "structure": {"origin_choice": 2, "cell": {"a": 9.939, "c": 7.187}, "sites": [["Ba", "8g", 0.25, 0.0134, 0.5552], ["Ge", "2a", 0.75, 0.25, 0.75], ["Sb", "8g", 0.25, 0.521, 0.0465]], "relaxed_in": "r²SCAN+rVV10", "starting_structure": "a calculated one from the Alexandria database"}, "ground_state": {"method": "r²SCAN+rVV10", "program": "our DFT code", "energy_above_hull_meV_per_atom": 31, "magnetic_order": "none"}, "notes_on_the_results": {"notes": ["The remaining notes are on the crystal's structure and ground state.", "In r²SCAN+rVV10, a gap as narrow as this crystal's is often half the real one, or less.", "Spin–orbit coupling takes the ground state's density of states at the Fermi level from 0.00 to 0.05 per eV per atom."]}, "run_times": {"this_property": ["Our DFT code, r²SCAN+rVV10 single point with Bader charges (18 atoms, 175 k-points): 34 s on 16 vCPUs (Intel Xeon)."]}}